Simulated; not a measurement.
{"formula": "NaIO2F2", "space_group": "Cmcm", "property": "surface energy and band edges", "of": {"face": "(0 1 0)", "termination": "2 O, with IF2 at 1.12 Å beneath it as cut"}, "method": {"name": "r²SCAN on a slab, with HSE06 for the band edges that are marked so", "program": "dft", "known_error": "In our tests on ten faces, ionisation energies were on average 0.4 eV off in HSE06 and 0.8 in r²SCAN, and up to 1.1 and 1.7 too low (MgO), and seven faces' affinities 0.3 and 0.4 eV off on average, and up to 0.9 and 1.2; the surface energy is untested."}, "notes": ["The band edges are the crystal's own, and leave out the face's states in the gap.", "The cut breaks 7.8 Na–O (2.31 Å) bonds per nm², for the two new faces together.", "The slab is bare and stoichiometric. A learned potential (PET-OMat) chose its cut and starting positions, from which r²SCAN relaxed it, with its middle held. A reconstruction may have been missed.", "The values leave out spin–orbit coupling.", "The remaining notes are on the crystal's structure and ground state.", "The gap of a halide in r²SCAN is typically 25 to 35% too narrow, by our tests."], "structure": {"cell": {"a": 6.965, "b": 7.29, "c": 7.343}, "sites": [["Na", "4a", 0, 0, 0], ["I", "4c", 0, 0.464, 0.25], ["O", "8f", 0, 0.3112, 0.0606], ["F", "8g", 0.2073, 0.9642, 0.25]], "relaxed_in": "r²SCAN", "starting_structure": "a measured one from the Crystallography Open Database", "slab": {"atoms": 60, "thickness_A": 18.2, "surface_cell": {"a": 6.97, "b": 7.34, "gamma": 90.0}}}, "values": {"surface_energy_J_per_m2": 0.24, "ionisation_energy_eV": 8.28, "electron_affinity_eV": 3.31, "ionisation_energy_hse06_eV": 9.07, "electron_affinity_hse06_eV": 3.05, "gap_at_face_eV": 4.49, "filled_surface_states_above_valence_top_eV": 0.37, "empty_surface_states_below_conduction_bottom_eV": 0.11, "tensile_surface_stress_averaged_over_directions_N_per_m": 0.3, "outer_atoms_move_out_from_slab_middle_A": {"O": 0.01}}, "ground_state": {"method": "r²SCAN", "program": "dft", "energy_above_hull_meV_per_atom": 0, "magnetic_order": "none"}, "run_times": {"this_property": ["The learned potential PET-OMat, first guess at the structure, which DFT may not use (12 atoms): 11 s on 4 vCPUs (AMD EPYC).", "The learned potential PET-OMat, screening and relaxations of candidate slabs, 3 runs (at most 128 atoms): from 2.4 min (1 face) to 9.4 min (12 faces) on 16 vCPUs, summing to 15 min.", "r²SCAN relaxation in a fixed cell, 8 runs (cell with vacuum): from 17 s (36 atoms, 9 k-points, 5 steps) to 69 s (120 atoms, 4 k-points, 6 steps) on 16 vCPUs (AMD EPYC), summing to 4.8 min.", "r²SCAN single point, 7 runs: from 8 s (12 atoms, 63 k-points) to 27 s (36 atoms, 6 k-points, cell with vacuum) on 4 vCPUs (AMD EPYC), summing to 2.0 min.", "r²SCAN single point, 8 runs (cell with vacuum): from 8 s (36 atoms, 12 k-points) to 59 s (120 atoms, 6 k-points) on 16 vCPUs (AMD EPYC), summing to 3.2 min.", "r²SCAN single point with band energies, 4 runs (cell with vacuum): from 27 s (60 atoms, 9 k-points, bands at 16 k-points) to 2.8 min (120 atoms, 6 k-points, bands at 17 k-points) on 16 vCPUs (AMD EPYC), summing to 4.8 min.", "r²SCAN single point with band energies (12 atoms, 32 k-points, bands at 1 k-point): 6 s on 4 vCPUs (AMD EPYC).", "HSE06 single point with band energies (12 atoms, 32 k-points, bands at 3 k-points): 20 s on 16 vCPUs (AMD EPYC).", "HSE06 single point, 4 runs (cell with vacuum): from 31 s (36 atoms, 4 k-points) to 2.1 min (72 atoms, 4 k-points) on 16 vCPUs (AMD EPYC), summing to 4.0 min.", "Together these used 8.8 vCPU-hours.", "These runs were for 4 cuts of its faces together."]}}